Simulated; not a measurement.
{"formula": "Ti6O2N", "space_group": "P-31m", "property": "surface energy and work function", "of": {"face": "(0 0 0 1)", "termination": "half a plane of O, with 3 Ti at 1.22 Å beneath it as cut"}, "method": {"name": "r²SCAN on a slab", "program": "dft", "known_error": "In our r²SCAN tests, work functions were 0.2 eV too low on average and up to 0.7 (37 faces of 16 crystals), and five elements' mean surface energies within 21% of measurement; compounds' are untested."}, "notes": ["The surface stress is rough: in our test on one face of a metal, it went from 0.8 to 1.9 N/m with the mesh and the thickness.", "The cut leaves half of one plane on each side, and a face that ends in a whole plane can have very different values.", "The cut breaks 39.4 Ti–Ti (2.98 to 3.00 Å) and 26.2 Ti–O (2.11 Å) bonds per nm², for the two new faces together.", "The slab is bare and stoichiometric. A learned potential (PET-OMat) chose its cut and starting positions, from which r²SCAN relaxed it. A reconstruction may have been missed, and no other thickness was tried."], "caution": "The crystal's structure or ground state is in some doubt; see the notes after the results.", "structure": {"cell": {"a": 5.139, "c": 4.765}, "sites": [["Ti", "6k", 0.3312, 0, 0.2562], ["O", "2c", "1/3", "2/3", 0], ["N", "1b", 0, 0, 0.5]], "relaxed_in": "r²SCAN", "starting_structure": "a calculated one, made by putting other elements into a structure from the Materials Project or the Crystallography Open Database and relaxing it with the learned potential PET-OMat", "slab": {"atoms": 27, "thickness_A": 14.3, "surface_cell": {"a": 5.14, "b": 5.14, "gamma": 120.0}}}, "values": {"surface_energy_J_per_m2": 2.06, "work_function_eV": 4.13, "tensile_surface_stress_averaged_over_directions_N_per_m": 0.0, "outer_atoms_move_out_from_slab_middle_A": {"O": -0.25}}, "ground_state": {"method": "r²SCAN", "program": "dft", "energy_above_hull_meV_per_atom": 23, "magnetic_order": "none"}, "notes_on_the_results": {"notes": ["Another cut of this face gives 2.18 J/m², as the mean of its two sides.", "The remaining notes are on the crystal's structure and ground state.", "Another structure of this formula, one from Alexandria in space group Pnnm, lies 12 meV per atom below the crystal."]}, "run_times": {"this_property": ["The learned potential PET-OMat, first guess at the structure, which DFT may not use (9 atoms): 14 s on 4 vCPUs (AMD EPYC).", "The learned potential PET-OMat, screening and relaxations of candidate slabs, 4 runs (at most 112 atoms): from 69 s (1 face) to 4.9 min (12 faces) on 16 vCPUs (AMD EPYC), summing to 8.9 min.", "r²SCAN relaxation in a fixed cell, 4 runs (cell with vacuum, 6 steps): from 25 s (27 atoms, 64 k-points) to 99 s (36 atoms, 48 k-points) on 16 vCPUs (AMD EPYC), summing to 3.1 min.", "r²SCAN single point, 7 runs: from 8 s (9 atoms, 1,694 k-points) to 85 s (36 atoms, 88 k-points, cell with vacuum) on 16 vCPUs (AMD EPYC), summing to 3.9 min.", "Together these used 4.2 vCPU-hours.", "These runs were for 4 cuts of its faces together."]}}